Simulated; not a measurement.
{"formula": "Cs2PtF6", "space_group": "P-3m1", "property": "Seebeck coefficient against doping and temperature", "of": {"carriers": "electrons"}, "method": {"name": "Boltzmann equation at a constant relaxation time, on r²SCAN's bands with spin–orbit coupling", "program": "The DFT code and BoltzTraP2 26.3.1", "known_error": "In our only tests with gaps over 1 eV in r²SCAN, on three oxides and TiCoSb, whose gaps reach 2.2 eV, it fell short of all 14 measured coefficients, typically by a third."}, "notes": ["BoltzTraP2 interpolated the bands from 37 k-points that symmetry leaves distinct, and misses further points near the edges by about 1 meV.", "Each mass is that of one parabolic band with as many electrons and the same conductivity or Seebeck coefficient.", "The values without an axis are for grains of all orientations side by side.", "While one sign of carrier conducts, the coefficient depends on how the relaxation time changes with energy, and not on its length. The second set of values has scattering in proportion to the density of states, which in doped crystals missed measurements by more, nearly always falling short, and sometimes had the wrong sign.", "Doping only moves the Fermi level in the static crystal's bands, which is crude at 10²¹ per cm³. Phonon drag and polarons are left out, and whether the crystal can be so doped or so heated isn't calculated.", "The remaining notes are on the crystal's structure and ground state.", "In our tests on compounds of Rh, Ir, Pd, Pt or Au with oxygen or a halogen, the gap in r²SCAN was typically 30 to 50% narrower than HSE06's, which may itself be too wide.", "With spin–orbit coupling a gap in r²SCAN is usually too narrow, so it needn't be nearer the real one than the gap without."], "caution": "Some of these results are doubtful; see the notes after them.", "values": {"net_doping_per_cm3": [1e+18, 1e+19, 1e+20, 1e+21], "seebeck_coefficient_microvolt_per_K": {"300 K": [-756, -557, -359, -165], "600 K": [-811, -613, -414, -215], "900 K": [-833, -634, -436, -235]}, "seebeck_coefficient_with_scattering_by_density_of_states_microvolt_per_K": {"300 K": [-702, -504, -306, -118], "600 K": [-781, -582, -384, -187], "900 K": [-813, -615, -416, -217]}, "seebeck_coefficient_by_axis_microvolt_per_K": {"a": {"300 K": [-757, -559, -361, -168], "600 K": [-814, -615, -417, -218], "900 K": [-835, -636, -438, -237]}, "c": {"300 K": [-746, -547, -349, -151], "600 K": [-796, -598, -399, -199], "900 K": [-822, -624, -425, -224]}}, "conductivity_over_relaxation_time_1e18_per_ohm_m_s": {"300 K": [0.0037, 0.037, 0.37, 3.1], "600 K": [0.0019, 0.019, 0.19, 1.7], "900 K": [0.0012, 0.012, 0.12, 1.1]}, "conductivity_over_relaxation_time_by_axis_1e18_per_ohm_m_s": {"a": {"300 K": [0.0047, 0.047, 0.46, 4.0], "600 K": [0.0025, 0.025, 0.24, 2.2], "900 K": [0.0016, 0.016, 0.16, 1.5]}, "c": {"300 K": [0.0018, 0.018, 0.17, 1.5], "600 K": [0.00081, 0.0081, 0.08, 0.71], "900 K": [0.00049, 0.0049, 0.049, 0.45]}}, "fermi_level_above_the_conduction_band_bottom_eV": {"300 K": [-0.18, -0.12, -0.06, 0.01], "600 K": [-0.41, -0.29, -0.17, -0.05], "900 K": [-0.66, -0.48, -0.3, -0.12]}, "conductivity_mass_in_electron_masses": {"300 K": [7.6, 7.6, 7.7, 9.0], "600 K": [15, 15, 15, 16], "900 K": [23, 23, 23, 25]}, "seebeck_mass_in_electron_masses": {"300 K": [7.6, 7.6, 7.6, 7.0], "600 K": [5.9, 5.9, 5.8, 5.5], "900 K": [4.6, 4.6, 4.6, 4.3]}, "highest_power_factor_over_relaxation_time_1e10_W_per_m_K2_s": {"300 K": 8.8, "600 K": 8.0, "900 K": 6.3}, "doping_at_that_power_factor_per_cm3": {"300 K": 7e+20, "600 K": 1e+21, "900 K": 1e+21}, "seebeck_coefficient_at_that_power_factor_microvolt_per_K": {"300 K": -191, "600 K": -215, "900 K": -235}, "gap_of_these_bands_eV": 3.03}, "structure": {"cell": {"a": 6.231, "c": 5.009}, "sites": [["Cs", "2d", "1/3", "2/3", 0.2944], ["Pt", "1a", 0, 0, 0], ["F", "6i", 0.1512, 0.8488, 0.7865]], "relaxed_in": "r²SCAN", "starting_structure": "a calculated one from the Materials Project"}, "ground_state": {"method": "r²SCAN", "program": "dft", "energy_above_hull_meV_per_atom": 0, "magnetic_order": "none"}, "notes_on_the_results": {"notes": ["The electrons are so heavy that they may hop rather than move in bands, which the calculation assumes.", "The bands have a gap of 3.03 eV, against a gap of 3.27 eV without spin–orbit coupling.", "Within 0.3 eV of their bottom, the conduction bands have minima at M (3 valleys) and at K (2 valleys, 0.12 eV higher). Valleys with a barrier of under 15 meV between them count as one.", "The highest power factor is sought among the dopings of 10¹⁷ to 10²¹ per cm³ that give the coefficient the carriers' own sign, and leave the Fermi level within 0.5 eV of the gap. At 600 and 900 K it is still rising at one of those limits."]}, "run_times": {"this_property": ["r²SCAN+SOC single point with band energies, 2 runs (9 atoms, 80 k-points): 8 s (bands at 36 k-points) and 9 s (bands at 37 k-points) on 16 vCPUs (AMD EPYC).", "BoltzTraP2, band interpolation and Boltzmann transport (9 atoms, 5 bands, 37 irreducible k-points): 4 s on 4 vCPUs (Intel Xeon).", "BoltzTraP2, band interpolation and search for valleys (9 atoms, 5 bands, 37 irreducible k-points): 2 s on 4 vCPUs (Intel Xeon).", "Together these used 4.9 vCPU-minutes."]}}